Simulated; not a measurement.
{"formula": "KSiBO4", "space_group": "P31c", "property": "spin–orbit splittings at the band edges", "method": {"name": "r²SCAN with spin–orbit coupling", "program": "dft", "known_error": "In our tests on 11 semiconductors with no atom heavier than tellurium, r²SCAN's split-off energies were typically 5% under the measured ones (in Carrier and Wei, arXiv:cond-mat/0403409), while its gaps are usually too narrow, and its spin splittings have had only one test against measurement (Sakano et al., arXiv:1205.3005)."}, "notes": ["The bands, and so the gap, were made self-consistent with spin–orbit coupling, with no atom moved.", "The remaining notes are on the crystal's structure and ground state.", "The gap in r²SCAN is typically 20 to 30% too narrow, by our tests."], "values": {"r²SCAN_gap_without_the_coupling_eV": 6.09, "r²SCAN_gap_with_the_coupling_eV": 6.09, "valence_top_at": "Γ", "conduction_bottom_at": "Γ", "valence_spin_splitting_meV": 0, "valence_spin_splitting_coefficient_α_eV_Å": "under 0.05", "conduction_spin_splitting_meV": 0, "conduction_spin_splitting_coefficient_α_eV_Å": "under 0.05"}, "structure": {"cell": {"a": 4.811, "c": 8.133}, "sites": [["K", "2a", 0, 0, 0], ["Si", "2b", "1/3", "2/3", 0.2017], ["B", "2b", "1/3", "2/3", 0.8215], ["O", "2b", "1/3", "2/3", 0.0033], ["O", "6c", 0.0183, 0.4109, 0.764]], "relaxed_in": "r²SCAN", "starting_structure": "a calculated one, made by putting other elements into a structure from the Materials Project or the Crystallography Open Database and relaxing it with the learned potential PET-OMat"}, "ground_state": {"method": "r²SCAN", "program": "dft", "energy_above_hull_meV_per_atom": 25, "magnetic_order": "none"}, "notes_on_the_results": {"notes": ["Without the coupling, neither edge is a threefold level that lies clear of the other bands, so no split-off energy is given.", "Spins at the valence edge: the band's two branches lie within 1 meV of each other. Near Γ they have no splitting that is linear in k, or one with a coefficient under 0.05 eV Å.", "Spins at the conduction edge: the band's two branches lie within 1 meV of each other. Near Γ they have no splitting that is linear in k, or one with a coefficient under 0.05 eV Å."]}, "run_times": {"this_property": ["r²SCAN+SOC single point with band energies (14 atoms, 75 k-points, with a search for the band edges over many further k-points): 19 s on 16 vCPUs (Intel Xeon)."]}}